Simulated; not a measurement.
{"step": "cyclo[CH2CH2CH2CH2CH2CH]* → cyclo[CH2CH2CH2CH2CHCH]* + H*", "face": "Ru(0001)", "about": "Part of a network of reactions for the thermal atomic layer deposition of Ru on itself. The slab was cut from the crystal at rev-vdW-DF2's lattice (a = 2.711, c = 4.276 Å), and is 6.4 Å thick, with its lowest 50% of atoms held. In rev-vdW-DF2's tests of this slab with Cl, CO and an adatom, a finer k-mesh than the energies' moved an energy of adsorption by up to 0.01 eV (0.5%), a wider cell (where the site was the same) by 0.01 eV (0.6%), and more held layers by 0.07 eV (3.3%), where the percentages are of those energies' mean size.", "method": "Plane-wave PAW DFT in our DFT code. rev-vdW-DF2 made the structures and vibrations, from starts that learned potentials proposed, and r²SCAN+rVV10, optB88-vdW and RPBE are single points on those structures. optB88-vdW is close kin to rev-vdW-DF2, so their agreement shows little, and RPBE has no dispersion, so it binds large fragments too weakly. A star marks what is adsorbed. Each fragment is alone in its cell on a clean face, where a film that grows is crowded and rough. Energies are electronic, with no zero-point energy unless they say so. The slab is Ru64, with its lowest 32 atoms held, in a cell of 1.02 nm² by 25 Å, with a dipole correction. Its k-mesh is 2×2 shifted for structures and 3×3 shifted for energies, which are extrapolated from a Gaussian smearing of 0.2 eV. Each energy had a search for lower electronic states. rev-vdW-DF2's also tested for a magnet, and the other methods have spin only where it found one. Wavenumbers are with the slab held still, so by the reduced mass the stretch of a bond to one of its atoms is too low, by up to about half where that atom is much the lighter. Reactants and products are each at their lowest found, and apart, from runs that aren't among those timed here. Atoms count as bonded within 1.22 times the sum of their covalent radii plus 0.1 Å, and hollows of different stacking aren't told apart.", "search": "The learned potential PET-MAD began 18 scans and 40 guesses with the bonds half made, and refined the lowest, which it also tried at 24 other places. Another learned potential climbed from 32 copies of the lowest tops. DFT tried 3 of the lowest paths, and a lower one may exist. Moves between sites and conformers are taken to be faster than the step. One calculator jumped between all these structures, which is the likely cause of any warning on its trajectory's energy.", "known_errors": ["Against 15 barriers of small molecules on Ru, Rh, Ir and NiAl, derived from measurements (three are those of functionals that match molecular beams, one of them RPBE), the mean absolute error was 0.41 eV (46% of the mean size) in rev-vdW-DF2, 0.50 (55%) in r²SCAN+rVV10, 0.35 (39%) in optB88-vdW and 0.16 (18%) in RPBE. On average rev-vdW-DF2 put the 7 from the gas 0.56 eV (77%) too low, the 5 splittings on the surface 0.29 eV (31%) too low and the 3 recombinations 0.28 eV (22%) too high. In rev-vdW-DF2, 29 differences between them of over 0.2 eV (0.87 on average) were 58% off, and 86% had the right sign. So rev-vdW-DF2 missed our pass mark (0.2 eV and 25%, with differences under 50% off and 85% right in sign). RPBE met it. Trends between faces are barely tested. No measured case had a halogen, a precursor or a large ligand, or was on Mo or a silicide.", "A random 162 steps were searched again on PET-MAD alone, about three times as hard and from another seed. In rev-vdW-DF2 its top was over 0.1 eV lower (about 14% of a typical barrier) in 24, and that much higher in 11. Only 10 of the lower ones were converged saddles that lead to the products, and those were at most 0.5 eV lower.", "As a test of the program alone, VASP made r²SCAN+rVV10 single points on the same structures for 1099 steps of smaller fragments without spin. Its barriers differed from our DFT code's by a mean 0.004 eV (0.6% of their mean size), and by at most 0.03."], "outcome": "The top is a saddle that was converged on DFT's forces, with a negative curvature along its mode. DFT relaxations from its two sides gave the structures before and after it. Those could stop at 0.05 eV/Å, so either may be a shelf and no true minimum.", "top_above_the_reactants_eV": {"rev-vdW-DF2": 0.29, "r²SCAN+rVV10": 0.27, "optB88-vdW": 0.39, "RPBE": 0.4, "range": "0.13 eV, 39% of their mean size (0.12 eV without RPBE)"}, "reaction_energy_eV": {"rev-vdW-DF2": -0.46, "r²SCAN+rVV10": -0.54, "optB88-vdW": -0.35, "RPBE": -0.24, "range": "0.30 eV, 75% of their mean size (0.19 eV without RPBE)", "signs": "agree"}, "rates": {"about": "By transition-state theory, at kT/h over the highest in free energy of the top and the two sides, with no tunnelling, diffusion or count of equivalent paths. Where two fragments meet, a constant is per site, and is to be multiplied by both coverages. The adsorbate's atoms vibrate harmonically on a rigid slab, with imaginary modes and those under 50 cm⁻¹ raised to that, which understates the entropy of what is loosely bound.", "°C": [200, 300, 400], "forward": {"rev-vdW-DF2_zero_point_change_to_the_top_eV": -0.12, "rev-vdW-DF2_prefactor_over_the_top_at_300_°C_per_s": "7.0e+12", "log10_rate_constant_per_s": {"rev-vdW-DF2": [10.9, 11.3, 11.6], "r²SCAN+rVV10": [11.1, 11.5, 11.7], "optB88-vdW": [9.8, 10.4, 10.8], "RPBE": [9.7, 10.3, 10.8], "range": [1.4, 1.2, 0.9], "range_without_RPBE": [1.3, 1.1, 0.9]}}, "backward": {"rev-vdW-DF2_zero_point_change_to_the_top_eV": 0.03, "rev-vdW-DF2_prefactor_over_the_top_at_300_°C_per_s": "8.9e+12", "log10_rate_constant_per_s": {"rev-vdW-DF2": [4.6, 6.1, 7.1], "r²SCAN+rVV10": [3.9, 5.5, 6.7], "optB88-vdW": [4.7, 6.2, 7.2], "RPBE": [5.7, 7.0, 7.9], "range": [1.8, 1.5, 1.2], "range_without_RPBE": [0.8, 0.7, 0.5]}}}, "in_rev-vdW-DF2": {"apart": {"cyclo[CH2CH2CH2CH2CH2CH]*": "C to 2 Ru; H to 1 Ru (×2)", "cyclo[CH2CH2CH2CH2CHCH]*": "C to 2 Ru; C to 1 Ru; H to 1 Ru", "H*": "H to 3 Ru"}, "along_the_path": {"before": {"eV_against_the_top_on_the_structures_mesh": 0.0, "parting_C3–H4_Å": 1.27, "bonded": "C to 2 Ru; C to 1 Ru (×2); H to 1 Ru (×2)"}, "top": {"eV_against_the_top_on_the_structures_mesh": 0.0, "parting_C3–H4_Å": 1.37, "bonded": "C to 1 Ru (×2); H to 1 Ru (×2)"}, "after": {"eV_against_the_top_on_the_structures_mesh": -0.5, "parting_C3–H4_Å": 2.34, "bonded": "C to 2 Ru; H to 1 Ru (×2); C to 1 Ru (×2); H to 3 Ru"}}, "at_the_top": {"bonds_to_the_slab_Å": {"C1–Ru(s)": [2.25], "C3–Ru(s)": [2.3], "H4–Ru(s)": [1.73], "H16–Ru(s)": [1.85]}, "own_bonds_Å": {"C1–C3": 1.48, "C3–H4": 1.37, "C3–C6": 1.53, "C6–C9": 1.52, "C9–C12": 1.52, "C1–C15": 1.52, "C12–C15": 1.54, "C15–H16": 1.17}, "bader_charge_e": -0.12, "bader_charges_e": {"C1": -0.18, "C3": -0.08, "C6": 0.05, "C9": 0.04, "C12": 0.05, "C15": -0.01}, "work_function_eV": {"clean": 5.3, "with_it": 4.03}, "d_band_centre_of_the_bonded_atoms_when_clean_eV": -1.46, "largest_move_of_a_slab_atom_Å": 0.17, "wavenumbers_cm-1": "378i 54 72 93 142 184 216 318 326 440 453 466 600 661 754 786 849 866 874 946 1007 1021 1047 1064 1101 1132 1139 1171 1228 1241 1250 1279 1298 1317 1325 1344 1407 1422 1437 1552 1715 2159 2653 2773 2912 2918 2957 2972 2976 2977 2980", "structure_Å": "C1 0.00 0.00 2.01; H2 -0.98 0.55 2.09; C3 -0.14 -1.40 2.44; H4 0.02 -2.38 1.49; H5 -1.18 -1.67 2.68; C6 0.86 -1.98 3.46; H7 0.39 -1.89 4.46; H8 1.01 -3.05 3.28; C9 2.18 -1.23 3.47; H10 2.72 -1.38 2.51; H11 2.85 -1.64 4.25; C12 1.94 0.26 3.69; H13 1.35 0.40 4.62; H14 2.88 0.81 3.81; C15 1.14 0.86 2.52; H16 2.04 1.06 1.79; H17 0.77 1.86 2.76; Ru(s) 0.17 -1.28 0.17; Ru(s) 1.56 1.06 0.01"}}, "run_times": ["a search for a fragment's poses with the learned potential PET-MAD (81 atoms): 208 s on 16 vCPUs (AMD EPYC).", "a search for a step's saddles with the learned potential PET-MAD (81 atoms): 329 s on 16 vCPUs (AMD EPYC).", "rev-vdW-DF2 search for a saddle and its ends in our DFT code, with the learned potential PET-MAD choosing the steps (81 atoms): 750 s on 16 vCPUs (AMD EPYC).", "rev-vdW-DF2 relaxation of a slab in our DFT code (64 atoms): 29 s on 16 vCPUs (AMD EPYC).", "rev-vdW-DF2 single point on a slab in our DFT code, with a search for lower electronic states, 3 runs (64 to 81 atoms): 18 to 319 s each on 16 vCPUs (AMD EPYC).", "r²SCAN+rVV10 single point on a slab in our DFT code, with a search for lower electronic states, 2 runs (64 to 81 atoms): 115 to 150 s each on 16 vCPUs (AMD EPYC).", "optB88-vdW single point on a slab in our DFT code, with a search for lower electronic states, 2 runs (64 to 81 atoms): 35 to 48 s each on 16 vCPUs (AMD EPYC).", "RPBE single point on a slab in our DFT code, with a search for lower electronic states, 2 runs (64 to 81 atoms): 31 to 39 s each on 16 vCPUs (AMD EPYC).", "searches for saddles and their ends with a learned potential, and not DFT (81 atoms): 7 s on one shared H100.", "rev-vdW-DF2 force constants of an adsorbate by finite differences in our DFT code, 3 runs (81 atoms): 484 to 611 s each on 16 vCPUs (AMD EPYC)."]}